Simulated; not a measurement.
{"step": "Ir(CH2CHCH2)3* → Ir(CH2CHCH2)2(CH2CHCH)* + H*", "face": "IrAl(110)", "about": "Part of a network of reactions for the thermal atomic layer deposition of IrAl on itself. The slab was cut from the crystal at rev-vdW-DF2's lattice (a = 3.006 Å), and is 6.5 Å thick, with its lowest 50% of atoms held and Al and Ir outermost. In rev-vdW-DF2 it had the lowest surface energy, by only 1 to 3%, of 8 endings of 5 low-index faces that aren't polar, each in its smallest cell, at chemical potentials midway between those of the film's equilibria with its two neighbouring solids. In rev-vdW-DF2's tests of this slab with Cl, CO and an adatom, a finer k-mesh than the energies' moved an energy of adsorption by up to 0.04 eV (2.2%), a wider cell (where the site was the same) by 0.02 eV (1.0%), and more held layers by 0.08 eV (4.1%), where the percentages are of those energies' mean size.", "method": "Plane-wave PAW DFT in our DFT code. rev-vdW-DF2 made the structures and vibrations, from starts that learned potentials proposed, and r²SCAN+rVV10, optB88-vdW and RPBE are single points on those structures. optB88-vdW is close kin to rev-vdW-DF2, so their agreement shows little, and RPBE has no dispersion, so it binds large fragments too weakly. A star marks what is adsorbed. Each fragment is alone in its cell on a clean face, where a film that grows is crowded and rough. Energies are electronic, with no zero-point energy unless they say so. The slab is Al56Ir56, with its lowest 56 atoms held, in a cell of 1.79 nm² by 27.5 Å, with a dipole correction. Its k-mesh is 2×2 shifted for structures and 2×2 shifted for energies, which are extrapolated from a Gaussian smearing of 0.2 eV. Each energy had a search for lower electronic states. rev-vdW-DF2's also tested for a magnet, and the other methods have spin only where it found one. Wavenumbers are with the slab held still, so by the reduced mass the stretch of a bond to one of its atoms is too low, by up to about half where that atom is much the lighter. Reactants and products are each at their lowest found, and apart, from runs that aren't among those timed here. For a metal complex that any cycle doses, a whole silane, H2, O2, O3 and N2O, that is only among the forms in which it lands from the gas. Free molecules and solids were relaxed in rev-vdW-DF2 too, in cells and meshes of their own, and each method has one cutoff for them and the slab. Atoms count as bonded within 1.22 times the sum of their covalent radii plus 0.1 Å, and hollows of different stacking aren't told apart.", "search": "The learned potential PET-MAD began 18 scans and 40 guesses with the bonds half made, and refined the lowest, which it also tried at 24 other places. Another learned potential climbed from 32 copies of the lowest tops. DFT tried 4 of the lowest paths, and a lower one may exist. Moves between sites and conformers are taken to be faster than the step. One calculator jumped between all these structures, which is the likely cause of any warning on its trajectory's energy.", "known_errors": ["Against 15 barriers of small molecules on Ru, Rh, Ir and NiAl, derived from measurements (three are those of functionals that match molecular beams, one of them RPBE), the mean absolute error was 0.41 eV (46% of the mean size) in rev-vdW-DF2, 0.50 (55%) in r²SCAN+rVV10, 0.35 (39%) in optB88-vdW and 0.16 (18%) in RPBE. On average rev-vdW-DF2 put the 7 from the gas 0.56 eV (77%) too low, the 5 splittings on the surface 0.29 eV (31%) too low and the 3 recombinations 0.28 eV (22%) too high. In rev-vdW-DF2, 29 differences between them of over 0.2 eV (0.87 on average) were 58% off, and 86% had the right sign. So rev-vdW-DF2 missed our pass mark (0.2 eV and 25%, with differences under 50% off and 85% right in sign). RPBE met it. Trends between faces are barely tested. No measured case had a halogen, a precursor or a large ligand, or was on Mo or a silicide.", "In all 26 whole reactions that were checked against tabulated enthalpies (of metal halides, carbonyls and RuO₄), all four methods put the way from the gaseous precursor to the film too far uphill, by a mean 1.6 to 1.9 eV a molecule (47% to 57% of the mean size). Their spread doesn't show this error, and how it's shared among the steps is unknown.", "A random 162 steps were searched again on PET-MAD alone, about three times as hard and from another seed. In rev-vdW-DF2 its top was over 0.1 eV lower (about 14% of a typical barrier) in 24, and that much higher in 11. Only 10 of the lower ones were converged saddles that lead to the products, and those were at most 0.5 eV lower.", "As a test of the program alone, VASP made r²SCAN+rVV10 single points on the same structures for 1099 steps of smaller fragments without spin. Its barriers differed from our DFT code's by a mean 0.004 eV (0.6% of their mean size), and by at most 0.03."], "outcome": "The top is a saddle that was converged on DFT's forces, with a negative curvature along its mode. DFT relaxations from its two sides gave the structures before and after it. Those could stop at 0.05 eV/Å, so either may be a shelf and no true minimum.", "top_above_the_reactants_eV": {"rev-vdW-DF2": 0.29, "r²SCAN+rVV10": 0.32, "optB88-vdW": 0.31, "RPBE": 0.32, "range": "0.03 eV, 10% of their mean size (0.03 eV without RPBE)"}, "top_above_the_free_molecule_eV": {"rev-vdW-DF2": -0.44, "r²SCAN+rVV10": -0.65, "optB88-vdW": -0.45, "RPBE": 0.79, "range": "1.44 eV, 247% of their mean size (0.21 eV without RPBE)", "signs": "differ, but only by RPBE's"}, "reaction_energy_eV": {"rev-vdW-DF2": -3.03, "r²SCAN+rVV10": -3.39, "optB88-vdW": -2.75, "RPBE": -1.79, "range": "1.60 eV, 58% of their mean size (0.64 eV without RPBE)", "signs": "agree"}, "rates": {"about": "By transition-state theory, at kT/h over the highest in free energy of the top and the two sides, with no tunnelling, diffusion or count of equivalent paths. Where two fragments meet, a constant is per site, and is to be multiplied by both coverages. The adsorbate's atoms vibrate harmonically on a rigid slab, with imaginary modes and those under 50 cm⁻¹ raised to that, which understates the entropy of what is loosely bound.", "°C": [200, 300, 400], "forward": {"rev-vdW-DF2_zero_point_change_to_the_top_eV": -0.09, "rev-vdW-DF2_prefactor_over_the_top_at_300_°C_per_s": "7.2e+12", "log10_rate_constant_per_s": {"rev-vdW-DF2": [10.6, 11.1, 11.4], "r²SCAN+rVV10": [10.3, 10.8, 11.1], "optB88-vdW": [10.4, 10.8, 11.2], "RPBE": [10.3, 10.8, 11.1], "range": [0.3, 0.3, 0.3], "range_without_RPBE": [0.3, 0.3, 0.3]}}, "backward": {"rev-vdW-DF2_zero_point_change_to_the_top_eV": 0.07, "rev-vdW-DF2_prefactor_over_the_top_at_300_°C_per_s": "1.2e+14", "log10_rate_constant_per_s": {"rev-vdW-DF2": [-22.0, -15.7, -11.3], "r²SCAN+rVV10": [-26.3, -19.2, -14.2], "optB88-vdW": [-19.3, -13.5, -9.4], "RPBE": [-9.2, -5.1, -2.3], "range": [17.1, 14.1, 11.9], "range_without_RPBE": [7.0, 5.7, 4.8]}}, "from_the_gas": {"about": "Of an ideal gas that is trapped at every collision, and then either leaves or takes this step, on 15 sites a nm².", "collisions_per_site_and_s_at_10_Pa": [4500.0, 4100.0, 3800.0], "log10_chance_per_collision": {"rev-vdW-DF2": [-0.4, -1.1, -1.6], "r²SCAN+rVV10": [0.0, -0.1, -0.3], "optB88-vdW": [-0.4, -1.0, -1.5], "RPBE": [-13.3, -11.8, -10.8], "range": [13.3, 11.7, 10.5], "range_without_RPBE": [0.4, 1.0, 1.3]}}}, "in_rev-vdW-DF2": {"apart": {"Ir(CH2CHCH2)3*": "C to 1 Ir", "Ir(CH2CHCH2)2(CH2CHCH)*": "Ir to 2 Al and 2 Ir; C to 1 Ir (×6)", "H*": "H to 1 Ir"}, "along_the_path": {"before": {"eV_against_the_top_on_the_structures_mesh": -0.12, "parting_C2–H4_Å": 1.18, "bonded": "C to 1 Ir"}, "top": {"eV_against_the_top_on_the_structures_mesh": 0.0, "parting_C2–H4_Å": 1.57, "bonded": "C to 1 Ir"}, "after": {"eV_against_the_top_on_the_structures_mesh": -0.44, "parting_C2–H4_Å": 2.76, "bonded": "C to 1 Ir"}}, "at_the_top": {"bonds_to_the_slab_Å": {"C2–Ir(s)": [2.06]}, "own_bonds_Å": {"Ir1–H4": 1.7, "Ir1–C5": 2.17, "C2–C5": 1.45, "Ir1–C7": 2.21, "C5–C7": 1.43, "Ir1–C10": 2.23, "Ir1–C13": 2.16, "C10–C13": 1.42, "Ir1–C15": 2.2, "C13–C15": 1.42, "Ir1–C18": 2.24, "Ir1–C21": 2.17, "C18–C21": 1.42, "Ir1–C23": 2.19, "C21–C23": 1.43}, "bader_charge_e": 0.21, "bader_charges_e": {"Ir1": 0.6, "C2": -0.16, "C5": -0.08, "C7": -0.11, "C10": -0.12, "C13": -0.08, "C15": -0.1, "C18": -0.1, "C21": -0.06, "C23": -0.11}, "work_function_eV": {"clean": 5.18, "with_it": 3.99}, "d_band_centre_of_the_bonded_atoms_when_clean_eV": -1.7, "largest_move_of_a_slab_atom_Å": 0.18, "wavenumbers_cm-1": "600i 22 29 44 59 79 98 154 169 188 208 231 281 320 340 364 369 380 397 406 445 531 571 585 629 708 779 789 809 811 814 902 913 917 927 935 947 951 955 966 973 979 1007 1012 1084 1125 1172 1176 1180 1206 1211 1239 1371 1379 1380 1447 1454 1462 1468 1470 1716 2907 2981 3000 3023 3031 3031 3032 3033 3083 3089 3113 3114 3114 3120", "structure_Å": "Ir1 0.00 0.00 4.00; C2 1.49 -0.16 1.99; H3 2.11 0.69 2.31; H4 0.13 0.52 2.40; C5 1.49 -1.20 3.00; H6 1.11 -2.19 2.74; C7 1.98 -0.93 4.31; H8 2.75 -0.18 4.46; H9 2.01 -1.76 5.02; C10 -2.20 0.11 3.62; H11 -2.56 0.70 2.78; H12 -2.67 0.32 4.58; C13 -1.68 -1.20 3.38; H14 -1.59 -1.59 2.35; C15 -1.07 -1.86 4.48; H16 -1.49 -1.77 5.48; H17 -0.54 -2.80 4.29; C18 0.97 1.98 4.39; H19 1.02 2.68 3.56; H20 1.91 1.78 4.89; C21 -0.25 1.85 5.10; H22 -1.13 2.43 4.81; C23 -0.34 0.77 6.03; H24 0.54 0.52 6.64; H25 -1.30 0.55 6.51; Ir(s) 1.25 -0.27 -0.06"}}, "notes": ["Ir(CH2CHCH2)3* is taken as it lands from the gas, with no full bond from its Ir to the slab. A form with one may be much lower, and may be the one in which it lands on another face.", "Whatever has over nine atoms other than H is in a wider cell than the rest. Each energy is taken against its own cell's clean slab.", "In RPBE the reactant lies above the free molecule at this structure, so that method's rates here mean little."], "run_times": ["a search for a fragment's poses with the learned potential PET-MAD (137 atoms): 1,326 s on 16 vCPUs (AMD EPYC).", "a search for a step's saddles with the learned potential PET-MAD (137 atoms): 1,291 s on 16 vCPUs (AMD EPYC).", "rev-vdW-DF2 search for a saddle and its ends in our DFT code, with the learned potential PET-MAD choosing the steps, 2 runs (137 atoms): 896 to 1,311 s each on 16 vCPUs (AMD EPYC).", "rev-vdW-DF2 relaxation of a slab in our DFT code (112 atoms): 81 s on 16 vCPUs (AMD EPYC).", "rev-vdW-DF2 single point on a slab in our DFT code, with a search for lower electronic states, 3 runs (112 to 137 atoms): 55 to 534 s each on 16 vCPUs (AMD EPYC, Intel Xeon).", "r²SCAN+rVV10 single point on a slab in our DFT code, with a search for lower electronic states, 2 runs (112 to 137 atoms): 202 to 600 s each on 16 vCPUs (AMD EPYC, Intel Xeon).", "optB88-vdW single point on a slab in our DFT code, with a search for lower electronic states, 2 runs (112 to 137 atoms): 88 to 95 s each on 16 vCPUs (AMD EPYC).", "RPBE single point on a slab in our DFT code, with a search for lower electronic states, 2 runs (112 to 137 atoms): 48 to 81 s each on 16 vCPUs (AMD EPYC, Intel Xeon).", "searches for saddles and their ends with a learned potential, and not DFT (137 atoms): 12 s on one shared H100.", "rev-vdW-DF2 force constants of an adsorbate by finite differences in our DFT code, 5 runs (137 atoms): 752 to 1,304 s each on 16 vCPUs (AMD EPYC, Intel Xeon)."]}